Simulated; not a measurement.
{"formula": "AgFeBrCl3", "space_group": "P1", "property": "band gap", "method": {"name": "HSE06, without phonons or spin–orbit coupling", "program": "dft", "known_error": "In our tests on 44 magnetic insulators of 3d metals, HSE06 missed the measured gap, mostly an edge of absorption, by 0.7 eV on average, and was usually too wide."}, "notes": ["Whether the gap is direct is judged in the zone of the magnetic cell, which is twice as large as the crystal's primitive cell and folds its bands.", "Excitations within a partly filled d shell can absorb light far below this gap.", "The remaining notes are on the crystal's structure and ground state.", "r²SCAN+U+rVV10 can choose the wrong magnetic order, or give one to a crystal that really has none."], "values": {"band_gap_eV": 2.81, "gap_type": "indirect", "least_direct_gap_eV": 2.97, "sizes_of_the_largest_moments_within_atomic_spheres_μB": {"Fe": 3.91, "Cl": 0.14, "Br": 0.14}}, "structure": {"cell": {"a": 5.576, "b": 5.566, "c": 6.545, "alpha": 113.77, "beta": 113.99, "gamma": 92.06}, "sites": [["Ag", "1a", 0, 0, 0], ["Fe", "1a", 0.7529, 0.2416, 0.5026], ["Br", "1a", 0.1546, 0.5872, 0.7472], ["Cl", "1a", 0.4348, 0.3815, 0.272], ["Cl", "1a", 0.6137, 0.1479, 0.7411], ["Cl", "1a", 0.8494, 0.8779, 0.2747]], "relaxed_in": "r²SCAN+U+rVV10 (U = 2.5 eV on Fe)", "starting_structure": "a calculated one from the Open Quantum Materials Database"}, "ground_state": {"method": "r²SCAN+U+rVV10", "program": "dft", "energy_above_hull_meV_per_atom": 59, "band_gap_eV": 1.95, "magnetic_order": "antiferromagnetic"}, "run_times": {"this_property": ["HSE06 single point with band energies (12 atoms, 24 k-points, bands at 7 k-points, spin-polarised): 32 s on 16 vCPUs (AMD EPYC)."]}}